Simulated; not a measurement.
{"series": "Ions by the loss of Cl from TiCl4L (L neutral), in the gas", "what_changes": "the ligand L", "about": "These values are gathered from the members' own records, and the series may have further members that aren't given here. A pair of members is compared in the methods that have both. The methods disagree on it if two put it in opposite orders, each by more than any stated margin, and it's otherwise too close to tell if one is within that margin. Signs are counted likewise. A percentage is null where the mean size is within the margin. Agreement between methods doesn't show that they're right.", "quantities": [{"quantity": "the threshold at 0 K of dissociative attachment, with the electron on what is lost, in eV"}, {"quantity": "the threshold at 0 K of dissociative ionisation, in eV", "methods_and_checks": ["A threshold is the least energy that an electron has to bring for the parts at rest, with no barrier or resonance calculated, and a negative one means that the step gives out energy. Single points in PySCF, in a triple-zeta basis with diffuse functions (quadruple zeta for CCSD(T)), on ωB97X-D3(BJ) structures, with a shared spin–orbit shift and, unless the value is vertical, zero-point energy. A member may never have been made. Each ion has the lowest form that any start reached. Other isomers weren't searched for, and may lie lower. The check that follows covers only the members that are marked as within it. On 16 measured thresholds of dissociative ionisation (of halomethanes, three hydrides and three carbonyls), ωB97M-V is off by a mean of 0.25 eV (2.1%), which passes the limit of 3% that was set beforehand, as do its trends."], "members": [{"member": "e⁻ + TiCl4(CO) → TiCl3(CO)⁺ + Cl + 2 e⁻ (L = CO, carbonyl)", "ωB97M-V": 11.44, "PBE0-D3(BJ)": 11.41, "r²SCAN-D4": 11.45, "B2GP-PLYP-D3(BJ)": 11.35, "CCSD(T)": 11.37}, {"member": "e⁻ + TiCl4(PH3) → TiCl3(PH3)⁺ + Cl + 2 e⁻ (L = PH3, phosphine)", "ωB97M-V": 10.76, "PBE0-D3(BJ)": 10.76, "r²SCAN-D4": 10.81, "B2GP-PLYP-D3(BJ)": 10.7, "CCSD(T)": 10.75}, {"member": "e⁻ + TiCl4(PMe3) → TiCl3(PMe3)⁺ + Cl + 2 e⁻ (L = PMe3, trimethylphosphine)", "ωB97M-V": 10.13, "PBE0-D3(BJ)": 10.09, "r²SCAN-D4": 10.14, "B2GP-PLYP-D3(BJ)": 10.09}, {"member": "e⁻ + TiCl4(AsH3) → TiCl3(AsH3)⁺ + Cl + 2 e⁻ (L = AsH3, arsine)", "ωB97M-V": 10.8, "PBE0-D3(BJ)": 10.8, "r²SCAN-D4": 10.86, "B2GP-PLYP-D3(BJ)": 10.74, "CCSD(T)": 10.77}, {"member": "e⁻ + TiCl4(NH3) → TiCl3(NH3)⁺ + Cl + 2 e⁻ (L = NH3, ammine)", "ωB97M-V": 10.59, "PBE0-D3(BJ)": 10.57, "r²SCAN-D4": 10.64, "B2GP-PLYP-D3(BJ)": 10.56, "CCSD(T)": 10.58}, {"member": "e⁻ + TiCl4(NMe3) → TiCl3(NMe3)⁺ + Cl + 2 e⁻ (L = NMe3, trimethylamine)", "ωB97M-V": 10.02, "PBE0-D3(BJ)": 9.97, "r²SCAN-D4": 10.02, "B2GP-PLYP-D3(BJ)": 9.96}, {"member": "e⁻ + TiCl4(py) → TiCl3(py)⁺ + Cl + 2 e⁻ (L = py, pyridine)", "ωB97M-V": 9.94, "PBE0-D3(BJ)": 9.9, "r²SCAN-D4": 9.96, "B2GP-PLYP-D3(BJ)": 9.9}, {"member": "e⁻ + TiCl4(NCMe) → TiCl3(NCMe)⁺ + Cl + 2 e⁻ (L = NCMe, acetonitrile)", "ωB97M-V": 10.18, "PBE0-D3(BJ)": 10.15, "r²SCAN-D4": 10.2, "B2GP-PLYP-D3(BJ)": 10.16, "CCSD(T)": 10.19}, {"member": "e⁻ + TiCl4(OH2) → TiCl3(OH2)⁺ + Cl + 2 e⁻ (L = OH2, aqua)", "ωB97M-V": 10.82, "PBE0-D3(BJ)": 10.8, "r²SCAN-D4": 10.87, "B2GP-PLYP-D3(BJ)": 10.78, "CCSD(T)": 10.8}, {"member": "e⁻ + TiCl4(OMe2) → TiCl3(OMe2)⁺ + Cl + 2 e⁻ (L = OMe2, dimethyl ether)", "ωB97M-V": 10.28, "PBE0-D3(BJ)": 10.25, "r²SCAN-D4": 10.32, "B2GP-PLYP-D3(BJ)": 10.23}, {"member": "e⁻ + TiCl4(thf) → TiCl3(thf)⁺ + Cl + 2 e⁻ (L = thf, tetrahydrofuran)", "ωB97M-V": 10.08, "PBE0-D3(BJ)": 10.03, "r²SCAN-D4": 10.09, "B2GP-PLYP-D3(BJ)": 10.02}, {"member": "e⁻ + TiCl4(SMe2) → TiCl3(SMe2)⁺ + Cl + 2 e⁻ (L = SMe2, dimethyl sulfide)", "ωB97M-V": 10.45, "PBE0-D3(BJ)": 10.41, "r²SCAN-D4": 10.45, "B2GP-PLYP-D3(BJ)": 10.39}], "agreement": {"margin": 0.05, "all methods": {"on_each_member's_sign": {"agree": 12, "disagree": 0}, "on_each_pair's_order": {"agree": 61, "disagree": 0, "too_close_to_tell": 5}}, "PBE0-D3(BJ) against ωB97M-V": {"on_each_member's_sign": {"agree": 12, "disagree": 0}, "on_each_pair's_order": {"agree": 61, "disagree": 0, "too_close_to_tell": 5}, "mean_difference": -0.0292, "mean_absolute_difference_as_percent_of_the_mean_size": 0.3, "mean_absolute_difference_in_changes_between_members_as_percent_of_their_mean_size": 3.8}, "r²SCAN-D4 against ωB97M-V": {"on_each_member's_sign": {"agree": 12, "disagree": 0}, "on_each_pair's_order": {"agree": 62, "disagree": 0, "too_close_to_tell": 4}, "mean_difference": 0.0267, "mean_absolute_difference_as_percent_of_the_mean_size": 0.3, "mean_absolute_difference_in_changes_between_members_as_percent_of_their_mean_size": 5.0}, "B2GP-PLYP-D3(BJ) against ωB97M-V": {"on_each_member's_sign": {"agree": 12, "disagree": 0}, "on_each_pair's_order": {"agree": 62, "disagree": 0, "too_close_to_tell": 4}, "mean_difference": -0.0508, "mean_absolute_difference_as_percent_of_the_mean_size": 0.5, "mean_absolute_difference_in_changes_between_members_as_percent_of_their_mean_size": 4.1}, "CCSD(T) against ωB97M-V": {"on_each_member's_sign": {"agree": 6, "disagree": 0}, "on_each_pair's_order": {"agree": 12, "disagree": 0, "too_close_to_tell": 3}, "mean_difference": -0.0217, "mean_absolute_difference_as_percent_of_the_mean_size": 0.2, "mean_absolute_difference_in_changes_between_members_as_percent_of_their_mean_size": 6.7}}}, {"quantity": "the threshold at 0 K of dissociative attachment, with the electron on what remains, in eV"}]}